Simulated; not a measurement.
{"formula": "V2O5", "space_group": "Pmmn", "property": "point defect", "of": {"defect": "N on O's site", "site": ["O", "4e", 0.25, 0.5687, 0.9962]}, "method": {"name": "r²SCAN+rVV10 supercell at one k-point, searched from several starting structures in PBEsol, relaxed in VASP, given its energies by single points in our DFT code, corrected for its size, and set against HSE06's band edges", "program": "VASP 6.6.1 for the supercells' structures, with our DFT code for their energies, our DFT code for the band edges and the permittivity, and pydefect 0.10.1 for the correction", "known_error": "Twenty-four acceptors' levels were 0.26 eV from measured ones on average, and mostly too deep; formation energies were 0.5 eV off for Schottky and Frenkel pairs, nearly all in halides, and a like calculation of neutral oxygen vacancies was 0.8 eV off. All those tests but the oxygen vacancies' had VASP's energies for the supercells, and not our DFT code's. The cells weren't relaxed again in our DFT code, which would usually change the energies only slightly."}, "notes": ["Charges from +3 to −1 were calculated, in a supercell of 112 atoms whose images lie 11.0 Å apart. There, at one mean-value k-point, away from Γ, VASP relaxed 15 defect structures with PBEsol, and then, with r²SCAN+rVV10, the best at each charge that the defect held. A relaxation stops, often at its first step in the second functional, once it is predicted to gain under 4 meV more in the first or 8 meV in the second, and that gain is counted. One that runs out of steps may have up to 50 meV left. The size correction (after Kumagai and Oba) uses a static permittivity of 5 to 27 by axis. Of three sites it is on the one that is lowest at a charge of −1, by 0.22 and 0.40 eV in PBEsol. Its other charges were started only there, and on another site its levels may differ.", "No charge more positive than +3 was calculated, though it may reach one, so a level may be missing, and the formation energy too high. Only the nearest neighbours are listed, so longer bonds may be left out. In such a compound of V, HSE06's gap may be too wide as well as too narrow, and the levels' depths err with it. The edges' error also passes into the formation energies of charged states, and of those with a shallow or localised carrier.", "The remaining notes are on the crystal's structure and ground state.", "A real form can lie above another if it is made at high pressure or temperature. DFT can also misrank two forms, as r²SCAN puts rutile above anatase, and hcp Co above bcc.", "In our tests on thirteen oxides of pentavalent V, the gap in r²SCAN was from 13% narrower than the measured one to 30% wider, and more often wider."], "caution": "Some of these results are doubtful; see the notes after them.", "structure": {"origin_choice": 2, "cell": {"a": 3.535, "b": 11.564, "c": 4.222}, "sites": [["V", "4e", 0.25, 0.1018, 0.1118], ["O", "2a", 0.25, 0.25, 1.0064], ["O", "4e", 0.25, 0.1032, 0.4852], ["O", "4e", 0.25, 0.5687, 0.9962]], "relaxed_in": "r²SCAN+rVV10", "starting_structure": "a measured one from the Crystallography Open Database"}, "values": {"host_band_gap_eV": 3.26, "stable_charges": null, "transition_levels": [{"charges": "+3/+2", "above_valence_band_eV": null, "below_conduction_band_eV": null}, {"charges": "+2/+1", "above_valence_band_eV": null, "below_conduction_band_eV": null}], "formation_energy_with_fermi_level_at_valence_band_top_eV": {"+3": null, "+2": 0.15, "+1": null}, "formation_energy_with_fermi_level_in_mid_gap_eV": null, "growth_for_these_energies": {"favours_the_defect": "most", "chemical_potentials_from_elements_at_0_K_eV": {"N": -1.03, "O": -1.1}, "in_equilibrium_with": ["N₂ gas at 1000 K and 1 bar", "solid V₃O₇ from the Materials Project"]}, "unpaired_electrons": {"+3": null, "+2": 1}}, "ground_state": {"method": "r²SCAN+rVV10", "program": "our DFT code", "energy_above_hull_meV_per_atom": 13, "magnetic_order": "none"}, "notes_on_the_results": {"notes": ["Aligned by the mean electrostatic potential, HSE06's valence-band top lies 0.66 eV below r²SCAN+rVV10's, and its conduction-band bottom 0.59 eV above r²SCAN+rVV10's, whose gap is 2.01 eV with the supercell's settings. Unless it is said below, a deep level stays put while those edges move, so its depth changes by that edge's shift.", "The formation energies and levels are from single points in our DFT code with r²SCAN+rVV10, at the same k-point, on the structures that VASP relaxed: the perfect cell's and the defect's at charges of +3, +2, +1, 0 and −1. The elements' energies are our DFT code's too, as the chemical potentials are. The structures, the spins, the orbitals that decide which states count and the relaxation that follows a capture are VASP's. So are r²SCAN's own gap and band edges above.", "The level (+2/+1) isn't given: a further electron may well be held like the one before it, but this method can't show how deeply. Whatever that state's energy, the charges +2 and 0 cross 2.23 eV above the valence-band top and 1.04 eV below the conduction-band bottom.", "At a charge of −1, it has 3 V at 1.83 to 1.97 Å, where O had 3 V at 1.87 to 2.03 Å. At a charge of +2, with one unpaired electron and 68% of the atoms' spin on one O and one N, it has 1 O at 1.27 Å and 2 V at 1.95 to 2.00 Å, where O had 3 V at 1.87 to 2.03 Å (of which 1 V is now 2.61 Å away), and lies 0.6 Å off the site, and one O atom has moved 1.0 Å towards the defect's site. At a charge of +3, it has 1 O at 1.19 Å and 1 V at 2.05 Å, where O had 3 V at 1.87 to 2.03 Å (of which 2 V are now 2.18 to 2.96 Å away), and lies 0.9 Å off the site, and one V atom has moved 1.1 Å off its site.", "The following capture's numbers are only for information, and aren't settled, since the energy of one of its two charges isn't. At a charge of −1 the defect can capture a hole from the valence-band top, which frees 1.90 eV. The atoms then move, by 1.9 amu^½ Å in mass-weighted distance, and give 0.72 eV to phonons, so the emission peaks at 1.18 eV. Of that relaxation, 0.21 eV is the correction for the cell's size, mostly for the ions' polarisation beyond it. The motion and its forces are only those within the cell. By the forces that set off that motion, the phonons' mean energy is 67 meV, and so the Huang–Rhys factor is 11. That makes the band 0.52 eV wide at half its height in the cold, and 0.56 eV at 300 K. The two states' parabolas cross 0.48 eV up, which is the classical barrier to capture without light. Any error in HSE06's gap passes into these energies. This capture is at the level (0/−1), 1.90 eV above the valence-band top and 1.36 eV below the conduction-band bottom. That isn't among the levels above, since the state at a charge of 0 misses being stable by 0.22 eV where it comes nearest. In that state, with one unpaired electron and 51% of the atoms' spin on one N, it has 3 V at 1.91 to 2.06 Å, where O had 3 V at 1.87 to 2.03 Å.", "These further numbers aren't settled. By r²SCAN+rVV10's own states, at +3, +2, +1, 0 and −1, (+2/−1) lies 1.15 eV below the conduction-band bottom, and (+2/+1) lies 0.28 eV inside the conduction band.", "Whether a charge more negative than +1 is stable isn't known, since that turns on an energy that this method can't give.", "These numbers aren't settled, and are only for information. With the Fermi level at the valence-band top, the formation energy came out at 3.16 eV or less at a charge of +1, 4.60 eV at 0 and 6.50 eV at −1. A bound isn't a run's energy, but that of the next charge with a weakly bound carrier added. Counted from the valence-band top, the runs put the level (+2/−1) at 2.12 eV.", "N₂ and O₂ are taken as no richer than at 1000 K and 1 bar, and all else is at 0 K. With the Fermi level near enough to the valence-band top its energy is below zero, so it would form until it had pushed the Fermi level back.", "With two or more holes, this defect may have a lower structure than the search found, since the atoms around it can then bond or move in more ways than were tried. So the values that this is likeliest to change aren't given, and the others are for the structures that were found.", "The remaining notes are on the crystal's structure and ground state.", "The crystal lies 13 meV per atom above another structure of this formula, one from our own calculations in space group P4/n."]}, "run_times": {"this_property": ["Our DFT code, r²SCAN single point, 2 runs (14 atoms): 7 s (48 k-points) and 10 s (224 k-points) on 4 vCPUs.", "Our DFT code, r²SCAN single point with band energies (14 atoms, 48 k-points, bands at 97 k-points): 6 s on 16 vCPUs (AMD EPYC).", "Our DFT code, r²SCAN single point with band energies, 3 runs (14 atoms): from 6 s (48 k-points, bands at 8 k-points) to 9 s (48 k-points, bands at 31 k-points) on 4 vCPUs (Intel Xeon), summing to 23 s.", "Our DFT code, HSE06 single point with band energies (14 atoms, 64 k-points, bands at 3 k-points): 33 s on 16 vCPUs (AMD EPYC).", "Our DFT code, r²SCAN DFPT Γ-point phonons, permittivity and Born charges with their ground state (14 atoms, 100 k-points, further k-points of its own for the field's response): 23 s on 16 vCPUs (AMD EPYC).", "pydefect, finite-size charge corrections, 17 runs: 2 to 4 s each on 4 vCPUs (AMD EPYC), summing to 51 s.", "Our DFT code, r²SCAN+rVV10 single point, 6 runs (112 atoms, 1 k-point): from 1.9 min (charged cell) to 3.2 min (spin-polarised, charged cell) on 4 vCPUs (Intel Xeon), summing to 15 min.", "Our DFT code, r²SCAN+rVV10 single point with band energies (14 atoms, 120 k-points, bands at 4 k-points): 22 s on 4 vCPUs (Intel Xeon).", "Its runs, timed or not, include those on the perfect crystal, and any on an element, but not those behind its hull of competing phases."]}}